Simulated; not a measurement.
{"material": "amorphous SiO₂/largely crystalline HfO₂ with an oxide layer of 75% W and 25% Mo", "family": "dipole layers between amorphous silica and largely crystalline hafnia", "design": {"dopant": "W", "codopant": "Mo", "share": 25}, "added_cations_1e14_per_cm2": {"Mo": 1.81, "W": 5.44}, "method": "Learned potentials made this structure. NEP89 quenched the two films, and PET-MAD relaxed them, and then, with every mass set to 25 u, melted the middle of the stack at 5000 K, held it at 3200 K for 4.5 ps, cooled it to 1400 K in 9 ps and then to 100 K, and relaxed it. r²SCAN at 500 eV (PAW, Γ point, dipole correction) then relaxed it for up to 12 steps, towards 0.12 eV/Å. Atoms tagged 0 stayed where the potentials put them, and those tagged 2 moved as one body. The undoped stacks' and crystalline oxides' values were calculated beforehand in the DFT code, with the same PAW files. A threshold shift is the vacuum step of a blank, which is the same stack with a layer of HfO₂, less this stack's.", "check_against_measurements": "This method missed its check: for six elements, differences between mean shifts were 0.32 V off, where 0.25 was allowed and predicting no change gives 0.44. That supports a large change's direction, and not its size. The other quantities are unchecked. No measured shift was compared for Mo. No measured shift was compared for W.", "limits": "There is no silicon channel, gate metal or fixed charge, and the layer was put at the interface by hand. The potentials have no explicit long-range electrostatics. PET-MAD's energies favour large dipoles more than r²SCAN's do, so it probably exaggerates differences between layers. The slab's free faces can set its gap. The melt's height is fixed by an assumed volume for each oxide, which the added thickness mostly repeats.", "note": "This is one small glass. Its step scatters from glass to glass by 0.6 to 1.2 V, depending on the layer, so only the mean of many is a prediction. A state's shares are as the DFT code divides it among the atoms, and another division would give other shares.", "zero_of_the_shifts": "The blank only adds HfO₂ to HfO₂, which should shift nothing, yet its vacuum step lies 0.26 ± 0.05 V from that of the stack with no layer, for an unknown cause. So the zero of these shifts is unsure by about that much, and those from the blank were mostly more negative than the measured ones. This layer's mean shift is negative from the blank and positive from the stack with no layer, so the calculation doesn't show which way it moves a threshold.", "threshold_shift_of_all_cells_V": {"mean": -0.197, "standard_error": 0.074, "cells": 125, "mean_from_the_stack_with_no_layer": 0.069}, "r2SCAN": {"vacuum_step_hafnia_less_silica_eV": -1.239, "slab_gap_eV": 2.952, "highest_filled_state_shares": {"Si": 0.0, "O": 0.95, "Hf": 0.05, "Mo": 0.0, "W": 0.0}, "lowest_empty_state_shares": {"Si": 0.0, "O": 0.36, "Hf": 0.05, "Mo": 0.55, "W": 0.04}, "threshold_shift_V": -0.736, "largest_force_left_eV_per_angstrom": 0.087, "dopants": {"Mo": {"effective_coordination_number": 4.12, "oxygen_bond_angstrom": 1.791, "share_of_its_oxygens_on_Si": 0.0, "share_of_its_oxygens_on_Hf": 0.67}, "W": {"effective_coordination_number": 4.19, "oxygen_bond_angstrom": 1.816, "share_of_its_oxygens_on_Si": 0.15, "share_of_its_oxygens_on_Hf": 0.7}}, "Si_O_Si_bridges": 45, "oxygens_on_one_Si": 6, "O_O_bonds": 0}, "structure_from_the_learned_potentials": {"cell_angstrom": [10.5, 10.5, 31.0], "elements": "Si Si O O O Si O Si Si O O Si O O Si O O O O O O Si O O Si Si Si Si O O O Si O O O O Si O Si O O O O O Si O O O Si O O Si O Si O O Si O O O Si O Si O O O O O Si O Si O O O O Hf O Hf O Hf O O Hf O Hf Hf O O Hf O O O Hf O Hf O Hf O O O Hf O Hf O Hf Hf O Hf O O O O O O O O O O O O Hf O O O O Hf Hf O O Hf O O O Hf Hf Hf O Hf O O Hf O O O Mo O O O O Mo W O O O O O W O O W O O O O O O W O O O O O W W O O", "tags": "01101100010001111011011010111101100111011111110010010011101000001100010021211111222212222112121221111122111221211121212122121212122221222111221111111111111111111111111111111111", "positions_angstrom": [[5.265, 9.789, 6.305], [7.515, 5.781, 9.308], [0.601, 5.735, 12.462], [4.364, 3.748, 6.71], [8.559, 5.194, 10.408], [0.274, 4.14, 12.625], [2.082, 4.79, 7.361], [4.171, 7.804, 8.319], [0.012, 1.104, 7.032], [6.733, 9.363, 10.805], [4.382, 6.175, 8.038], [0.307, 8.926, 6.041], [2.952, 1.602, 7.515], [4.03, 1.893, 19.669], [8.26, 8.789, 11.157], [6.321, 3.268, 13.866], [6.529, 5.316, 12.509], [5.263, 8.869, 7.683], [7.792, 1.259, 13.011], [10.206, 0.264, 14.002], [6.665, 4.502, 8.831], [5.177, 8.808, 11.091], [1.794, 2.928, 9.254], [0.81, 10.486, 6.144], [0.17, 9.737, 12.802], [8.231, 9.89, 6.278], [0.849, 6.738, 13.728], [6.628, 6.739, 11.851], [1.633, 3.457, 13.112], [9.347, 9.751, 11.864], [0.596, 0.721, 8.53], [5.786, 3.889, 12.501], [3.898, 10.275, 14.52], [3.448, 6.298, 5.67], [4.139, 8.991, 5.379], [7.996, 7.542, 12.187], [2.928, 0.303, 11.538], [8.207, 2.707, 9.58], [2.056, 1.378, 8.848], [4.233, 9.905, 11.757], [9.11, 8.277, 9.872], [1.51, 10.271, 12.094], [6.54, 6.699, 10.202], [4.173, 4.052, 12.666], [9.356, 3.848, 9.998], [3.298, 1.694, 12.209], [1.498, 8.148, 5.25], [10.365, 4.466, 8.837], [9.745, 4.762, 15.253], [6.758, 9.815, 5.619], [2.825, 8.132, 7.46], [6.549, 3.06, 9.547], [8.307, 6.558, 8.13], [2.994, 7.885, 5.853], [4.265, 8.182, 9.876], [2.794, 0.492, 9.939], [3.126, 2.939, 13.181], [8.932, 0.849, 6.669], [0.531, 8.262, 13.35], [9.318, 9.075, 5.352], [3.603, 5.219, 6.93], [0.397, 2.699, 6.922], [4.455, 2.186, 7.317], [5.073, 0.924, 6.48], [6.083, 3.116, 11.101], [10.207, 3.409, 11.301], [5.297, 2.321, 8.716], [10.45, 8.149, 7.459], [1.056, 3.74, 8.03], [5.346, 7.647, 12.224], [9.045, 8.014, 8.289], [8.076, 9.159, 7.711], [2.063, 5.651, 25.69], [1.406, 6.388, 19.611], [9.058, 5.651, 25.687], [9.119, 8.58, 20.502], [7.644, 1.509, 20.087], [3.956, 5.505, 21.572], [6.469, 4.931, 17.407], [7.042, 0.374, 21.656], [9.052, 2.841, 25.746], [2.057, 0.4, 25.696], [0.31, 1.692, 25.324], [0.314, 0.439, 23.741], [6.467, 3.455, 15.78], [9.065, 9.53, 24.227], [9.063, 0.402, 25.698], [0.309, 3.165, 23.938], [3.811, 6.94, 25.323], [4.683, 4.97, 15.286], [5.888, 6.645, 20.934], [5.56, 8.09, 25.75], [7.312, 5.385, 21.586], [5.556, 0.4, 25.683], [2.074, 8.34, 20.399], [7.318, 0.433, 23.74], [2.061, 4.278, 24.219], [9.135, 4.595, 22.164], [3.598, 7.425, 21.222], [9.314, 5.972, 17.956], [6.558, 8.956, 16.539], [2.686, 5.804, 17.013], [9.056, 4.276, 24.221], [7.296, 5.687, 23.741], [0.234, 5.69, 21.394], [3.791, 0.733, 21.571], [10.307, 0.095, 16.662], [5.554, 4.28, 24.223], [2.063, 2.843, 25.747], [0.368, 7.794, 21.341], [2.061, 8.093, 25.749], [7.181, 9.305, 20.262], [1.996, 9.725, 22.016], [5.472, 9.543, 22.066], [7.315, 8.411, 23.938], [5.539, 1.608, 21.815], [5.556, 5.648, 25.701], [9.632, 2.208, 21.522], [3.798, 0.431, 23.735], [9.021, 9.884, 22.108], [5.561, 9.522, 24.22], [5.553, 2.841, 25.747], [8.69, 6.682, 20.814], [3.812, 8.407, 23.93], [6.786, 7.612, 18.189], [3.806, 1.691, 25.317], [0.81, 5.072, 18.155], [3.808, 3.155, 23.922], [5.556, 4.433, 22.157], [7.31, 6.94, 25.325], [0.314, 8.411, 23.928], [0.315, 5.688, 23.736], [7.303, 3.161, 23.928], [0.502, 0.706, 21.7], [0.313, 6.944, 25.319], [2.062, 9.529, 24.221], [3.815, 5.684, 23.739], [5.335, 8.407, 20.232], [2.052, 4.873, 21.977], [3.385, 2.443, 14.728], [7.306, 1.694, 25.319], [9.066, 8.091, 25.75], [2.052, 3.434, 18.355], [7.606, 4.127, 19.986], [3.092, 9.252, 17.578], [2.805, 0.635, 17.024], [4.895, 9.987, 17.039], [4.724, 3.021, 17.188], [1.638, 9.258, 18.621], [3.786, 3.278, 18.685], [4.085, 0.996, 15.685], [10.276, 10.499, 19.934], [8.23, 2.171, 15.61], [2.089, 1.796, 21.554], [9.492, 2.052, 18.465], [2.562, 8.375, 16.206], [3.661, 6.359, 15.625], [9.739, 3.925, 13.855], [7.683, 10.418, 17.557], [9.402, 0.048, 18.102], [3.776, 9.828, 20.114], [2.44, 6.545, 14.217], [4.181, 4.708, 19.671], [10.348, 6.257, 14.903], [4.994, 7.554, 15.865], [7.508, 9.825, 14.95], [8.466, 0.786, 14.483], [9.413, 8.736, 18.51], [4.023, 8.002, 18.541], [7.727, 7.347, 15.861], [8.181, 4.819, 15.74], [5.834, 1.455, 15.637], [7.688, 6.243, 17.274], [8.896, 2.85, 20.006], [10.346, 4.26, 19.802], [0.188, 4.242, 16.436]]}, "structure_after_r2SCAN": {"cell_angstrom": [10.5, 10.5, 31.0], "elements": "Si Si O O O Si O Si Si O O Si O O Si O O O O O O Si O O Si Si Si Si O O O Si O O O O Si O Si O O O O O Si O O O Si O O Si O Si O O Si O O O Si O Si O O O O O Si O Si O O O O Hf O Hf O Hf O O Hf O Hf Hf O O Hf O O O Hf O Hf O Hf O O O Hf O Hf O Hf Hf O Hf O O O O O O O O O O O O Hf O O O O Hf Hf O O Hf O O O Hf Hf Hf O Hf O O Hf O O O Mo O O O O Mo W O O O O O W O O W O O O O O O W O O O O O W W O O", "tags": "01101100010001111011011010111101100111011111110010010011101000001100010021211111222212222112121221111122111221211121212122121212122221222111221111111111111111111111111111111111", "positions_angstrom": [[5.265, 9.789, 6.305], [7.51, 5.782, 9.307], [0.424, 5.724, 12.494], [4.364, 3.748, 6.71], [8.553, 5.192, 10.404], [0.169, 4.118, 12.651], [2.082, 4.79, 7.361], [4.171, 7.804, 8.319], [0.012, 1.104, 7.032], [6.724, 9.356, 10.811], [4.382, 6.175, 8.038], [0.307, 8.926, 6.041], [2.952, 1.602, 7.515], [3.566, 1.67, 19.82], [8.244, 8.766, 11.17], [6.232, 3.186, 13.86], [6.435, 5.296, 12.514], [5.263, 8.869, 7.683], [7.681, 1.029, 13.203], [10.174, 0.197, 14.086], [6.665, 4.502, 8.831], [5.161, 8.824, 11.094], [1.797, 2.928, 9.25], [0.81, 10.486, 6.144], [0.132, 9.695, 12.866], [8.231, 9.89, 6.278], [0.683, 6.68, 13.789], [6.581, 6.717, 11.846], [1.557, 3.506, 13.147], [9.323, 9.71, 11.909], [0.596, 0.721, 8.53], [5.716, 3.854, 12.505], [3.727, 10.254, 14.517], [3.448, 6.298, 5.67], [4.139, 8.991, 5.379], [7.959, 7.506, 12.18], [2.868, 0.264, 11.55], [8.194, 2.704, 9.573], [2.056, 1.378, 8.848], [4.221, 9.931, 11.756], [9.096, 8.277, 9.876], [1.473, 10.162, 12.103], [6.517, 6.68, 10.197], [4.101, 3.99, 12.674], [9.344, 3.845, 9.99], [3.138, 1.667, 12.234], [1.498, 8.148, 5.25], [10.365, 4.466, 8.837], [9.556, 4.698, 15.264], [6.758, 9.815, 5.619], [2.825, 8.132, 7.46], [6.541, 3.063, 9.547], [8.307, 6.558, 8.13], [2.994, 7.885, 5.853], [4.254, 8.198, 9.872], [2.762, 0.481, 9.95], [3.022, 2.913, 13.209], [8.932, 0.849, 6.669], [0.462, 8.224, 13.448], [9.318, 9.075, 5.352], [3.603, 5.219, 6.93], [0.397, 2.699, 6.922], [4.455, 2.186, 7.317], [5.073, 0.924, 6.48], [6.059, 3.111, 11.097], [10.167, 3.386, 11.303], [5.297, 2.321, 8.716], [10.45, 8.149, 7.459], [1.056, 3.74, 8.03], [5.316, 7.65, 12.213], [9.045, 8.014, 8.289], [8.076, 9.159, 7.711], [1.544, 5.488, 25.858], [0.98, 6.271, 19.706], [8.539, 5.488, 25.855], [8.608, 8.414, 20.658], [7.224, 1.371, 20.317], [3.439, 5.352, 21.714], [6.287, 4.708, 17.437], [6.541, 0.206, 21.825], [8.532, 2.678, 25.914], [1.538, 0.237, 25.864], [-0.21, 1.529, 25.492], [-0.206, 0.276, 23.909], [6.306, 3.334, 15.782], [8.546, 9.367, 24.395], [8.544, 0.239, 25.866], [-0.21, 3.002, 24.106], [3.291, 6.777, 25.491], [4.467, 4.805, 15.386], [5.359, 6.483, 21.108], [5.041, 7.927, 25.918], [6.789, 5.208, 21.729], [5.037, 0.237, 25.851], [1.535, 8.223, 20.49], [6.799, 0.27, 23.908], [1.542, 4.115, 24.387], [8.621, 4.427, 22.31], [3.048, 7.267, 21.314], [9.034, 5.859, 18.007], [6.26, 8.81, 16.642], [2.442, 5.633, 17.132], [8.537, 4.113, 24.389], [6.777, 5.524, 23.909], [-0.276, 5.527, 21.539], [3.29, 0.567, 21.742], [9.788, -0.042, 16.733], [5.034, 4.117, 24.391], [1.544, 2.68, 25.915], [-0.138, 7.61, 21.469], [1.541, 7.93, 25.917], [6.664, 9.132, 20.425], [1.487, 9.551, 22.189], [4.949, 9.385, 22.248], [6.796, 8.248, 24.106], [5.044, 1.433, 21.983], [5.037, 5.485, 25.869], [9.236, 2.088, 21.674], [3.279, 0.268, 23.903], [8.513, 9.719, 22.264], [5.042, 9.359, 24.388], [5.034, 2.678, 25.915], [8.162, 6.533, 20.99], [3.292, 8.244, 24.098], [6.546, 7.436, 18.201], [3.286, 1.528, 25.485], [0.452, 4.916, 18.284], [3.288, 2.992, 24.09], [5.035, 4.278, 22.324], [6.791, 6.777, 25.493], [-0.206, 8.248, 24.096], [-0.204, 5.525, 23.904], [6.784, 2.998, 24.096], [0.033, 0.541, 21.882], [-0.206, 6.781, 25.487], [1.543, 9.366, 24.389], [3.296, 5.521, 23.907], [4.798, 8.261, 20.452], [1.532, 4.726, 22.128], [3.227, 2.39, 14.757], [6.787, 1.531, 25.487], [8.546, 7.928, 25.918], [1.585, 3.226, 18.516], [7.142, 3.971, 20.126], [2.776, 9.126, 17.611], [2.481, 0.483, 16.996], [4.592, 9.886, 17.035], [4.267, 2.882, 17.368], [1.293, 9.075, 18.626], [3.329, 3.073, 18.844], [3.842, 0.918, 15.749], [9.904, 10.275, 20.115], [8.075, 2.086, 15.695], [1.61, 1.644, 21.757], [9.071, 1.873, 18.657], [2.283, 8.214, 16.252], [3.418, 6.174, 15.742], [9.627, 3.855, 13.869], [7.274, 10.298, 17.811], [8.998, -0.102, 18.258], [3.242, 9.651, 20.298], [2.247, 6.388, 14.302], [3.703, 4.508, 19.849], [10.145, 6.202, 14.936], [4.719, 7.396, 15.99], [7.381, 9.746, 15.199], [8.412, 0.637, 14.672], [9.007, 8.592, 18.666], [3.792, 7.958, 18.587], [7.412, 7.227, 15.864], [7.978, 4.75, 15.699], [5.593, 1.422, 15.808], [7.428, 6.095, 17.265], [8.462, 2.717, 20.18], [9.887, 4.135, 19.931], [-0.056, 4.176, 16.49]]}, "run_times": ["melt and quench of 2 cells with the learned potential PET-MAD, 64 runs (176 atoms): 2,081 to 5,469 s each on 4 vCPUs (AMD EPYC, Intel Xeon).", "r²SCAN relaxation, 127 runs (176 atoms): 154 to 815 s each on 16 vCPUs (AMD EPYC, Intel Xeon).", "HSE06 single point, 4 runs (176 atoms): 682 to 804 s each on 16 vCPUs (AMD EPYC, Intel Xeon)."]}